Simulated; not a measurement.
{"formula": "MgMn2O4", "space_group": "P2_1", "property": "refractive index and optical absorption", "method": {"name": "r²SCAN+U by independent particles, moved to HSE06's gap, without excitons, local fields, phonons or spin–orbit coupling", "program": "dft", "known_error": "We have no test on magnets, and in our tests on 54 other crystals with direct gaps over 1.2 eV, it missed the refractive index measured below the gap by 3% on average."}, "notes": ["In a magnet one shift for all transitions is crude, and those within an ion's own shell, which colour many such crystals, are missing.", "The onsets share the error of HSE06's gap. In our tests on 44 magnetic insulators of 3d metals, HSE06 missed the measured gap, mostly an edge of absorption, by 0.7 eV on average, and was usually too wide.", "The remaining notes are on the crystal's structure and ground state.", "In our tests on oxides, the gap in r²SCAN with a U missed measured ones by 0.5 eV on average, and was about as often too wide as too narrow.", "r²SCAN+U can choose the wrong magnetic order, or give one to a crystal that really has none."], "structure": {"cell": {"a": 3.041, "b": 9.287, "c": 5.068, "beta": 102.85}, "sites": [["Mg", "2a", 0.0197, 0, 0.1953], ["Mn", "2a", 0.2666, 0.155, 0.7317], ["Mn", "2a", 0.452, 0.7973, 0.722], ["O", "2a", 0.0115, 0.2159, 0.0234], ["O", "2a", 0.0838, 0.3373, 0.5509], ["O", "2a", 0.4267, 0.608, 0.5539], ["O", "2a", 0.4304, 0.9744, 0.9183]], "relaxed_in": "r²SCAN+U (U = 1.7 eV on Mn)", "starting_structure": "a calculated one from the Alexandria database"}, "values": {"refractive_index_at_long_wavelengths": 2.23, "electronic_permittivity": 4.99, "refractive_index_at_589_nm": 2.37, "refractive_index_at_589_nm_by_polarisation": {"at 30° from a": 2.31, "along b": 2.33, "at 17° from c": 2.47}, "birefringence_at_long_wavelengths": 0.11, "birefringence_at_589_nm": 0.158, "abbe_number": 9.6, "onset_of_direct_absorption_at_1_per_μm_eV": 2.86, "onset_above_band_gap_eV": 0.1, "onset_of_direct_absorption_at_10_per_μm_eV": 3.11, "direct_absorption_at_589_nm_per_μm": 0, "efficiency_of_an_ideal_solar_cell_0.5_μm_thick_by_direct_absorption_percent": 6.1}, "ground_state": {"method": "r²SCAN+U", "program": "dft", "energy_above_hull_meV_per_atom": 39, "magnetic_order": "antiferromagnetic"}, "notes_on_the_results": {"notes": ["Every transition is moved up by 1.39 eV, which makes the least direct gap 2.82 eV, as in HSE06. The band gap in HSE06 is 2.76 eV, and without phonons nothing is absorbed between the two.", "The transition across r²SCAN+U's least direct gap is weak: its Kane energy 2|p|²/m is 0.04 eV, as a mean over polarisations. No transition at that point up to 3.0 eV higher has a mean Kane energy of 1 eV.", "Some polarisation reaches 1 per μm at 2.83 eV, and at 2.95 eV all of them do, a spread of 0.11 eV. The first polarisation lies nearly perpendicular to the ab plane and the last along b, 90° apart.", "Up to 10 eV, the mean ε₂, smoothed by 0.1 eV, has peaks of 5.0 at 3.8 eV, 3.8 at 4.6 eV, 4.3 at 5.3 eV and 4.7 at 7.5 eV.", "Sunlight (AM1.5G) offers 3.5 mA/cm² above the band gap of 2.76 eV, of which a film 500 nm thick on a mirror, with no reflection at its front, absorbs 2.7 by direct transitions. With only the radiative loss of a perfect absorber with that gap, a film's efficiency would be 6.1%.", "The remaining notes are on the crystal's structure and ground state.", "The crystal lies 39 meV per atom above another structure of this formula, a measured one (COD 1528844) in space group I4_1/amd."]}, "run_times": {"this_property": ["HSE06 single point with band energies (28 atoms, 32 k-points, bands at 3 k-points, spin-polarised): 2.4 min on 16 vCPUs (Intel Xeon).", "r²SCAN+U single point with independent-particle optics (28 atoms, 144 k-points, 36-point k-mesh for the optics, 236 bands, k·p interpolation between the k-points, spin-polarised): 3.0 min on 16 vCPUs (Intel Xeon).", "r²SCAN+U single point with independent-particle optics (28 atoms, 144 k-points, 1 k-point for the optics, 74 empty bands, spin-polarised): 2.6 min on 16 vCPUs (Intel Xeon).", "Together these used 2.1 vCPU-hours."]}}